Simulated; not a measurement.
{"formula": "CrMnNi14", "space_group": "P4/mmm", "property": "magnetocrystalline anisotropy and orbital moments", "method": {"name": "r²SCAN with spin–orbit coupling, in the projected form, by second variation, summed by tetrahedra", "program": "dft", "known_error": "On 20 ferromagnetic metals in our tests, given their measured structures and orders, it had the measured easy direction for 16 and the anisotropy constant within a factor of two for 10, but another order can reverse its sign. r²SCAN has no unique form for spins that can tilt. On 60 random magnets with small cells, in the DFT code but with smearing, older PAW data and coarser k-meshes, the spin–orbit part in its multicollinear form, which we trust less, differed from the projected form's by a median of 21%, and had the other sign for 6. In the projected form, second variation came within 10% of self-consistent runs for 56 of the 58 of those that had both."}, "notes": ["The anisotropy is for 0 K, and includes the dipolar energy. We haven't tested the orbital moments against measurements.", "An element's sites are numbered as they come in the structure.", "The remaining notes are on the crystal's structure and ground state.", "r²SCAN puts the magnetic metals Cr, Fe and Co too low in energy beside many of their compounds, so one that has been made can seem unstable, most of all where that element is among its competing phases.", "r²SCAN can give a metal moments that are too large, or that the real one lacks, and can choose the wrong order."], "caution": "The crystal's structure or ground state is in some doubt; see the notes after the results.", "structure": {"cell": {"a": 4.966, "c": 7.047}, "sites": [["Cr", "1a", 0, 0, 0], ["Mn", "1c", 0.5, 0.5, 0], ["Ni", "1b", 0, 0, 0.5], ["Ni", "1d", 0.5, 0.5, 0.5], ["Ni", "2e", 0, 0.5, 0.5], ["Ni", "2f", 0, 0.5, 0], ["Ni", "8r", 0.2496, 0.2496, 0.2563]], "relaxed_in": "r²SCAN", "starting_structure": "a calculated one from the Alexandria database"}, "values": {"anisotropy_constant_MJ_per_m3": -0.51, "anisotropy_energy_meV_per_magnetic_atom": -0.035, "easy_plane_at_right_angles_to": "c", "direction_is_clear_of_the_k_point_error": true, "field_that_turns_it_out_of_the_plane_T": 1.2, "spin_magnetisation_T": 1.09, "orbital_moments_μB": {"spins along c": {"Cr": -0.009, "Mn": 0.012, "Ni1": 0.074, "Ni2": 0.072, "Ni3": 0.043, "Ni4": 0.028, "Ni5": 0.047}, "spins along a": {"Cr": -0.009, "Mn": 0.014, "Ni1": 0.082, "Ni2": 0.08, "Ni3": 0.047, "Ni4": 0.037, "Ni5": 0.042}}}, "ground_state": {"method": "r²SCAN", "program": "dft", "energy_above_hull_meV_per_atom": 29, "magnetic_order": "ferromagnetic", "kind_of_order_is_decided_in_this_method": false}, "notes_on_the_results": {"notes": ["Spin–orbit coupling is added to the collinear state by second variation. In r²SCAN the spin moments within atomic spheres are Cr 2.65, Mn 3.60, Ni1 0.92, Ni2 0.82, Ni3 0.78, Ni4 0.72, Ni5 0.75 μB. The magnetic atoms are taken to be those of Cr, Mn, Ni1, Ni2, Ni3, Ni4 and Ni5.", "The spins lie in the plane at right angles to c. Along c they cost 0.0349 meV per magnetic atom more, so K = −0.51 MJ/m³, to within about 0.11 from the k-points and how they are summed.", "In meV per magnetic atom, the energy along a less that along c is made of −0.0168 from spin–orbit coupling in second variation with smearing, −0.0152 from removing the smearing and −0.0029 from the dipolar fields between the atoms (without a sample's shape). Half the change in each element's spin–orbit energy is Cr −0.0050, Mn −0.0034, Ni −0.0079. That splits what two elements cause together equally between them, and would add up to the first part if second order were exact. The shares leave out what removing the smearing adds, so they are at best a rough guide to which element causes the anisotropy.", "Orbital moments are means over a site's atoms, projected on orthogonalised (Löwdin) atomic orbitals, in second variation, and positive where parallel to the atom's spin.", "As a magnet it has no easy axis, and so no magnetic hardness.", "The dipolar part is summed over the spin density of the run without spin–orbit coupling. It leaves out each atom's field on itself, taking an atom to be all the points that lie nearest to it.", "In its projected form, r²SCAN sees the spin density only along the direction that is being tested, so a tilt of the spins away from that direction has no exchange field.", "By the DFT code's own check, the state without spin–orbit coupling may be unstable. No lower one was sought, and it could have another anisotropy.", "The finest k-mesh has 5,832 points. The directions' energies are summed on it by tetrahedra, which have no smearing but converge more slowly with the k-mesh. The density, the spin and orbital moments and the elements' shares have a Gaussian smearing of 0.1 eV. The PAW data and the cutoff, of 528 eV, are the defaults of the DFT code.", "The remaining notes are on the crystal's structure and ground state.", "The magnetic order is undecided, since the lowest states are too close to rank with confidence."]}, "run_times": {"this_property": ["r²SCAN single point (16 atoms, 216 k-points, spin-polarised): 36 s on 8 vCPUs (Intel Xeon).", "NumPy and SciPy, dipolar sum over the spin density: 8 s on 8 vCPUs (Intel Xeon).", "r²SCAN single point with force-theorem magnetic anisotropy, continued from the converged state, 2 runs (16 atoms, 216 k-points, spin-polarised): 4.7 min (1,728-point k-mesh for the non-self-consistent bands) and 11 min (5,832-point k-mesh for the non-self-consistent bands) on 8 vCPUs (Intel Xeon).", "Together these used 2.2 vCPU-hours."]}}